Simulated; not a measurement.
{"material": "amorphous Ta₂O₅", "defect": "Pd in place of Ta", "method": "These results are calculated by density functional theory, in the hybrid HSE06 unless a key names another functional. The film is modelled by 6 periodic cells, with no surface, which were chosen from 8 for a low energy and a wide gap. First the learned potential PET-MAD-S 1.6 quenched them from the melt at about 70 K/ps, with springs to keep hot anions from pairing. r²SCAN then aged each by keeping whichever of over 100 local disturbances lowered it, and r²SCAN+rVV10 relaxed it to zero stress. Plain r²SCAN then relaxed its atoms once more. Each site is a random Ta atom of a cell. The film only relaxes about the defect, and isn't melted or annealed with it, so an impurity that was there during growth may be bonded otherwise. Our plane-wave PAW DFT code relaxed each charge at fixed volume and spin, first in r²SCAN (500 eV) from distorted starts and from the neighbouring charges' structures, and then in HSE06 (450 eV) from the best of those, at Γ. Spin–orbit coupling and zero-point motion are left out. Charged cells have Kumagai and Oba's correction, and vertical levels that of Gake et al., both in our own code, with the film's dielectric constants from perturbation theory in r²SCAN, at Γ in one to three of its cells.", "known_error": "In our tests, mostly on vacancies, H and main-group guests in oxides and nitrides, a site's thermodynamic level in HSE06 moved by 0.05 eV in VASP at the same structures (root mean square), by 0.2 in a cell four times as large, and by 0.2 with 60% more starts, which moved a mean of six sites by 0.1. Most hardly moved, and a few by 1 eV or more. Those starts moved HSE06's vertical levels by 0.4 eV, and formation energies in both HSE06 and r²SCAN by 0.2, apart from two sites in Si₃N₄. Where we compared them, HSE06's gaps of such cells lay from about 1.5 eV under measured ones (SiO₂ and AlN) to about 1 over (Nb₂O₅), so whether a level near an edge is in a real film's gap isn't settled.", "check_against_measurements": "In HSE06, eleven vertical levels in amorphous oxides were 0.9 eV from measured absorption, photoemission and detrapping energies (root mean square), which misses our bar of 0.6, though an absorption also has the attraction that these leave out. The error in a change was 1.2 eV, against 2.1 for predicting none. HSE06's thermodynamic levels in two silicate glasses failed against redox potentials in melts: under 80% of pairs were in order, and changes were worse than predicting none. A melt compensates each charge and these cells don't, and the errors follow the defect's charge, by about 1 eV for each unit.", "definitions": "A level is the Fermi level at which two relaxed charges are equal in energy, whatever barrier lies between them. A vertical level keeps the atoms of its first charge, and has no attraction between electron and hole. Each method's edges are its own highest filled and lowest empty levels of the same cell with nothing added. They can be tail states, and they and the film's own traps can lie on the miscoordinated atoms that a fast quench leaves. U is the level at which a charge gains an electron less that at which it loses one. It is given only at sites where every carrier is on or beside the defect, and the spin on the Pd changes in both steps with no bond between anions made or broken, so its mean needn't be the difference of the mean levels. A carrier counts as spread if under about half of it lies in a sphere of 15 atoms' volume. So small a cell can't hold a shallow, hydrogen-like state. A state with no unpaired electron is spin-restricted. Each method has its own state of each charge, which is the lowest that it found, except that one with a spread carrier has to be 0.7 eV lower to count, and one with a carrier trapped elsewhere 0.5 eV. Charges that weren't tried can be lower, as the film itself can trap further carriers. A bond is any contact within 0.45 Å of the covalent radii's sum that no third atom bridges at over 80°. Formation energies have the Fermi level at the method's own valence edge, and exchange atoms with fcc Pd and bcc Ta. They leave out what the glass itself gained, where undoing the defect shows a gain. If the Pd held all the change, its formal valence would be the charge plus 5. An atom's spin or share is that in its Voronoi cell.", "charges_tried": ["0", "−1", "−2", "−3", "−4"], "charges_left_out_as_too_large_for_the_cell": ["−5"], "site": "6 of 6", "place_angstrom": [10.46, 1.18, 0.57], "bonds_of_the_Ta_that_was_there_in_r2scan": "O at 1.80, O at 1.86, O at 1.90, O at 1.95, O at 2.30 Å", "the_host_cells_atoms_by_number_of_bonds_in_r2scan": {"O": {"2": 54, "3": 21}, "Ta": {"4": 1, "5": 9, "6": 18, "7": 2}}, "structure_before_relaxing_made_from_the_r2scan_host": {"lattice_angstrom": [[11.771, -0.259, -0.158], [-0.258, 11.714, 0.072], [-0.147, 0.063, 10.835]], "positions_angstrom": {"O1": [6.88, 5.65, 2.78], "O2": [3.8, 0.93, 8.19], "O3": [10.75, 1.14, 3.87], "O4": [6.19, 8.53, 7.12], "O5": [8.62, 11.17, 3.33], "O6": [0.07, 5.25, 7.31], "O7": [11.25, 5.93, 4.68], "O8": [5.7, 2.17, 9.89], "O9": [7.59, 6.25, 7.73], "O10": [4.79, 5.9, 7.98], "O11": [0.36, 3.97, 9.86], "O12": [8.88, 4.71, 0.42], "O13": [8.34, 9.63, 6.53], "O14": [4.68, 4.22, 3.54], "O15": [10.03, 8.7, 3.91], "O16": [6.92, 3.32, 1.42], "O17": [3.72, 3.0, 0.75], "O18": [0.02, 7.33, 10.18], "O19": [7.99, 8.76, 2.0], "O20": [2.47, 4.02, 6.28], "O21": [2.38, 10.32, 9.46], "O22": [5.54, 10.63, 3.24], "O23": [1.29, 1.76, 7.26], "O24": [2.24, 11.01, 6.67], "O25": [1.93, 5.25, 3.95], "O26": [4.18, 1.75, 5.39], "O27": [5.2, 10.63, 8.81], "O28": [0.22, 9.36, 5.98], "O29": [8.71, 3.28, 3.51], "O30": [5.91, 9.42, 0.52], "O31": [2.63, 3.12, 8.89], "O32": [11.24, 0.87, 9.79], "O33": [4.19, 6.58, 5.5], "O34": [7.0, 7.18, 4.82], "O35": [10.67, 11.43, 1.7], "O36": [6.95, 1.12, 4.34], "O37": [3.32, 9.97, 1.47], "O38": [2.08, 2.46, 3.25], "O39": [4.24, 0.28, 0.14], "O40": [1.94, 1.11, 10.06], "O41": [7.75, 3.27, 7.35], "O42": [1.88, 0.48, 1.67], "O43": [-0.07, 3.37, 5.35], "O44": [5.27, 11.01, 6.23], "O45": [9.28, 1.61, 5.73], "O46": [8.77, 1.92, 9.84], "O47": [9.37, 9.86, 0.3], "O48": [9.12, 7.62, 10.1], "O49": [10.74, 8.2, 1.55], "O50": [4.25, 6.86, 3.08], "O51": [7.81, 0.35, 7.66], "O52": [9.7, 5.87, 2.59], "O53": [6.9, 6.97, 10.6], "O54": [10.74, 9.3, 8.57], "O55": [1.86, 6.74, 6.01], "O56": [1.03, 7.52, 3.08], "O57": [8.87, 1.57, 1.63], "O58": [0.51, 10.06, 0.28], "O59": [6.21, 4.84, 5.71], "O60": [0.43, 10.75, 3.52], "O61": [9.99, 5.4, 8.98], "O62": [2.64, 8.86, 4.65], "O63": [4.86, 3.24, 7.58], "O64": [4.79, 1.31, 2.74], "O65": [1.16, 0.84, 4.98], "O66": [9.68, 7.58, 6.49], "O67": [11.65, 2.16, 1.5], "O68": [6.76, 0.35, 0.83], "O69": [10.55, 11.29, 6.5], "O70": [6.91, 4.48, 9.39], "O71": [3.49, 8.67, 7.61], "O72": [2.02, 6.32, 8.67], "O73": [3.15, 11.3, 4.21], "O74": [10.78, 2.15, 7.67], "O75": [7.52, 9.66, 9.23], "Ta76": [7.51, 8.73, 10.9], "Ta77": [8.28, 4.61, 2.24], "Ta78": [7.33, 2.0, 0.21], "Ta79": [5.55, 5.86, 4.2], "Ta80": [9.51, 9.79, 2.37], "Ta81": [8.82, 1.89, 7.7], "Ta82": [6.67, 10.31, 7.66], "Ta83": [0.74, 2.27, 9.05], "Ta84": [7.74, 7.66, 6.42], "Ta85": [3.79, 2.84, 2.63], "Ta86": [1.61, 10.39, 4.97], "Ta87": [8.26, 5.8, 9.72], "Ta88": [5.14, 0.19, 4.53], "Ta89": [2.67, 7.04, 4.08], "Ta90": [0.7, 1.01, 3.05], "Ta91": [11.39, 1.3, 5.82], "Ta92": [3.27, 2.45, 6.86], "Ta93": [0.82, 4.99, 5.5], "Ta94": [3.26, 6.86, 7.36], "Ta95": [0.15, 5.69, 9.08], "Ta96": [8.71, 1.35, 3.82], "Ta97": [3.45, 10.6, 8.03], "Ta98": [10.39, 9.36, 6.75], "Ta99": [3.81, 2.0, 9.96], "Ta100": [5.1, 10.8, 1.44], "Ta101": [10.8, 8.6, 10.43], "Ta102": [10.94, 7.14, 3.25], "Ta103": [6.14, 4.61, 7.6], "Ta104": [2.13, 10.98, 0.42], "Pd105": [10.46, 1.18, 0.57]}}, "gap_in_hse06_ev": 4.88, "gap_in_r2scan_ev": 3.79, "levels": [{"charges": "0/−1", "above_valence_edge_in_hse06_ev": 1.74, "below_conduction_edge_in_hse06_ev": 3.14, "above_valence_edge_in_r2scan_ev": 0.48, "notes_on_hse06": ["Here the spin changes on the atoms beside the Pd, and hardly on the Pd itself."]}, {"charges": "−1/−2", "above_valence_edge_in_hse06_ev": 2.02, "below_conduction_edge_in_hse06_ev": 2.86, "above_valence_edge_in_r2scan_ev": 1.39}, {"charges": "−2/−3", "above_valence_edge_in_hse06_ev": 2.24, "below_conduction_edge_in_hse06_ev": 2.63, "above_valence_edge_in_r2scan_ev": 1.72}, {"charges": "−3/−4", "above_valence_edge_in_hse06_ev": 3.82, "below_conduction_edge_in_hse06_ev": 1.06, "above_valence_edge_in_r2scan_ev": 2.99}], "vertical_levels": [{"from_charge": "0", "to_charge": "−1", "above_valence_edge_in_hse06_ev": 3.33, "below_conduction_edge_in_hse06_ev": 1.55}, {"from_charge": "−1", "to_charge": "0", "above_valence_edge_in_hse06_ev": -0.01, "below_conduction_edge_in_hse06_ev": 4.89, "notes_on_hse06": ["Here it lies within the valence band."]}, {"from_charge": "−1", "to_charge": "−2", "above_valence_edge_in_hse06_ev": 3.29, "below_conduction_edge_in_hse06_ev": 1.59}, {"from_charge": "−2", "to_charge": "−1", "above_valence_edge_in_hse06_ev": 0.78, "below_conduction_edge_in_hse06_ev": 4.1}, {"from_charge": "−2", "to_charge": "−3", "above_valence_edge_in_hse06_ev": 3.96, "below_conduction_edge_in_hse06_ev": 0.91}, {"from_charge": "−3", "to_charge": "−2", "above_valence_edge_in_hse06_ev": 0.91, "below_conduction_edge_in_hse06_ev": 3.97}, {"from_charge": "−3", "to_charge": "−4", "above_valence_edge_in_hse06_ev": 5.14, "below_conduction_edge_in_hse06_ev": -0.27, "notes_on_hse06": ["Here it lies within the conduction band."]}, {"from_charge": "−4", "to_charge": "−3", "above_valence_edge_in_hse06_ev": 2.4, "below_conduction_edge_in_hse06_ev": 2.47}], "u_by_charge_in_hse06_ev": {"−2": 0.23, "−3": 1.57}, "states_in_hse06": [{"charge": "0", "unpaired_electrons": 1, "carriers": "on or beside the defect", "lowest_of_the_charges_tried_at_fermi_levels": "below 1.74 eV", "formation_energy_in_r2scan_ev": 10.8, "bonds_of_the_added_Pd": "O at 1.93, O at 1.94, O at 2.00, O at 2.02 Å", "new_bonds_between_anions": ["O35–O67 at 1.31 Å"], "atoms_with_most_spin": [{"atom": "O67", "spin": 0.52, "from_the_added_atom_angstrom": 2.7, "bonds": "O at 1.31, Ta at 2.14 Å"}, {"atom": "O35", "spin": 0.43, "from_the_added_atom_angstrom": 1.9, "bonds": "O at 1.31, Pd at 1.94, Ta at 2.19 Å"}], "other_minima": [{"uncorrected_energy_over_this_in_hse06_ev": 0.66, "unpaired_electrons": 1}, {"uncorrected_energy_over_this_in_hse06_ev": 0.94, "unpaired_electrons": 3}, {"uncorrected_energy_over_this_in_hse06_ev": 1.15, "unpaired_electrons": 3}], "unpaired_electrons_tried_in_either_method": [1, 3, 5], "starts": {"HSE06": 7, "r²SCAN": 21}, "largest_force_ev_per_angstrom": 0.043, "relaxed_positions_of_atoms_that_moved_over_0.15_angstrom": {"O2": [3.67, 0.9, 8.31], "O5": [8.86, 11.08, 3.1], "O8": [5.52, 2.26, 10.0], "O12": [8.81, 4.86, 0.37], "O15": [9.89, 8.38, 3.9], "O17": [3.58, 3.08, 0.84], "O19": [7.76, 8.54, 1.94], "O21": [2.16, 10.34, 9.58], "O22": [5.41, 10.64, 3.09], "O26": [4.23, 1.6, 5.56], "O30": [5.83, 9.32, 0.39], "O32": [11.09, 0.75, 9.48], "O35": [11.12, 12.68, 1.42], "O36": [7.08, 0.92, 4.16], "O38": [2.18, 2.54, 3.51], "O40": [1.78, 1.18, 10.21], "O41": [7.66, 3.29, 7.11], "O42": [2.08, 0.6, 1.84], "O44": [5.46, 10.93, 6.03], "O46": [8.43, 1.89, 9.55], "O51": [7.74, 0.35, 7.45], "O52": [9.86, 5.6, 2.55], "O53": [6.85, 7.06, 10.27], "O57": [8.74, 1.57, 1.55], "O58": [0.33, 10.17, 0.51], "O64": [4.85, 1.52, 2.9], "O65": [1.19, 0.77, 5.16], "O67": [11.84, 2.15, 1.67], "O68": [6.62, 0.28, 0.73], "O71": [3.46, 8.67, 7.76], "O74": [10.65, 2.29, 7.56], "Ta76": [7.47, 8.76, 10.74], "Ta80": [9.3, 9.42, 2.36], "Ta81": [8.72, 1.91, 7.48], "Ta83": [0.56, 2.23, 9.09], "Ta85": [3.8, 2.98, 2.71], "Ta90": [0.91, 1.06, 3.26], "Ta96": [8.79, 1.26, 3.6], "Ta97": [3.31, 10.6, 8.2], "Ta99": [3.66, 2.05, 10.09], "Ta100": [5.01, 10.69, 1.3], "Ta102": [10.96, 6.92, 3.27], "Ta104": [1.98, 11.03, 0.54], "Pd105": [9.97, 1.16, 0.03]}}, {"charge": "−1", "unpaired_electrons": 0, "carriers": "on or beside the defect", "lowest_of_the_charges_tried_at_fermi_levels": "above 1.74 eV and below 2.02 eV", "formation_energy_in_r2scan_ev": 11.28, "correction_included_in_hse06_ev": 0.1, "bonds_of_the_added_Pd": "O at 1.90, O at 1.91, O at 1.92, O at 1.97, O at 2.15 Å", "other_minima": [{"uncorrected_energy_over_this_in_hse06_ev": 0.15, "unpaired_electrons": 0}, {"uncorrected_energy_over_this_in_hse06_ev": 0.6, "unpaired_electrons": 2}], "unpaired_electrons_tried_in_either_method": [0, 2, 4], "starts": {"HSE06": 3, "r²SCAN": 16}, "largest_force_ev_per_angstrom": 0.022, "relaxed_positions_of_atoms_that_moved_over_0.15_angstrom": {"O19": [8.16, 8.82, 1.99], "O37": [3.39, 9.86, 1.35], "O38": [1.94, 2.55, 3.07], "O42": [1.97, 0.3, 1.82], "O47": [9.53, 9.84, 0.3], "O56": [1.03, 7.38, 3.0], "O60": [0.14, 10.73, 3.53], "O62": [2.45, 8.9, 4.54], "O64": [4.72, 1.47, 2.92], "O67": [11.58, 2.05, 1.4], "Ta80": [9.74, 9.83, 2.37], "Ta90": [0.62, 1.04, 2.92], "Pd105": [10.26, 1.07, 0.4]}}, {"charge": "−2", "unpaired_electrons": 1, "carriers": "on or beside the defect", "lowest_of_the_charges_tried_at_fermi_levels": "above 2.02 eV and below 2.24 eV", "formation_energy_in_r2scan_ev": 12.67, "correction_included_in_hse06_ev": 0.33, "bonds_of_the_added_Pd": "O at 1.94, O at 1.95, O at 2.00, O at 2.14, O at 2.20 Å", "atoms_with_most_spin": [{"atom": "Pd105", "spin": 0.44}, {"atom": "O67", "spin": 0.43, "from_the_added_atom_angstrom": 2.2, "bonds": "Ta at 1.89, Pd at 2.20 Å"}], "unpaired_electrons_tried_in_either_method": [1, 3], "starts": {"HSE06": 2, "r²SCAN": 14}, "largest_force_ev_per_angstrom": 0.04, "relaxed_positions_of_atoms_that_moved_over_0.15_angstrom": {"O5": [8.77, 11.09, 3.31], "O15": [10.1, 8.56, 3.86], "O19": [8.25, 8.81, 2.0], "O30": [6.04, 9.3, 0.58], "O32": [11.26, 0.74, 9.71], "O35": [10.77, 11.54, 1.62], "O36": [7.0, 0.94, 4.36], "O37": [3.41, 9.84, 1.31], "O42": [1.95, 0.25, 1.84], "O46": [8.69, 2.0, 9.72], "O47": [9.59, 9.82, 0.29], "O49": [10.84, 8.07, 1.48], "O53": [7.06, 6.96, 10.77], "O56": [1.03, 7.37, 2.99], "O60": [0.05, 10.68, 3.52], "O62": [2.43, 8.92, 4.5], "O64": [4.78, 1.48, 2.93], "O75": [7.58, 9.8, 9.35], "Ta76": [7.7, 8.73, 11.01], "Ta80": [9.88, 9.89, 2.37], "Ta82": [6.69, 10.34, 7.81], "Ta86": [1.46, 10.49, 4.89], "Ta90": [0.59, 1.12, 2.85], "Pd105": [10.17, 1.06, 0.32]}}, {"charge": "−3", "unpaired_electrons": 0, "carriers": "on or beside the defect", "lowest_of_the_charges_tried_at_fermi_levels": "above 2.24 eV and below 3.82 eV", "formation_energy_in_r2scan_ev": 14.38, "correction_included_in_hse06_ev": 0.6, "bonds_of_the_added_Pd": "O at 1.95, O at 1.96, O at 2.02, O at 2.08 Å", "other_minima": [{"uncorrected_energy_over_this_in_hse06_ev": 0.72, "unpaired_electrons": 2}], "unpaired_electrons_tried_in_either_method": [0, 2], "starts": {"HSE06": 2, "r²SCAN": 15}, "largest_force_ev_per_angstrom": 0.01, "relaxed_positions_of_atoms_that_moved_over_0.15_angstrom": {"O3": [10.7, 1.31, 3.86], "O4": [6.27, 8.56, 7.39], "O5": [8.84, 11.12, 3.53], "O6": [-0.04, 5.34, 7.11], "O7": [11.47, 5.81, 4.35], "O11": [0.38, 3.91, 9.73], "O13": [8.31, 9.7, 6.73], "O14": [4.75, 4.37, 3.6], "O15": [10.32, 8.35, 3.27], "O16": [6.78, 3.29, 1.35], "O18": [0.21, 7.41, 9.49], "O19": [8.17, 9.14, 2.02], "O21": [2.23, 10.41, 9.45], "O22": [5.39, 10.61, 3.19], "O24": [2.17, 10.85, 6.62], "O25": [2.16, 5.24, 3.94], "O26": [4.15, 1.62, 5.6], "O27": [5.08, 10.54, 8.91], "O28": [0.1, 9.51, 5.95], "O29": [8.4, 3.22, 3.56], "O30": [6.01, 9.2, 0.57], "O32": [11.13, 0.75, 9.67], "O33": [4.21, 6.73, 5.48], "O34": [6.96, 7.38, 4.88], "O35": [10.71, 11.71, 1.62], "O36": [6.98, 0.86, 4.43], "O37": [3.32, 9.79, 1.36], "O38": [2.25, 2.48, 3.34], "O39": [4.17, 0.19, 0.27], "O40": [1.88, 1.09, 10.22], "O42": [1.83, 0.29, 1.84], "O44": [5.17, 10.93, 6.32], "O46": [8.56, 2.0, 9.69], "O47": [9.81, 9.58, 0.43], "O48": [9.09, 7.77, 9.71], "O49": [10.93, 7.03, 0.84], "O50": [4.32, 7.04, 3.08], "O51": [7.68, 0.43, 7.6], "O52": [9.66, 5.52, 2.66], "O53": [7.26, 6.97, 10.99], "O54": [10.88, 9.44, 8.57], "O56": [1.23, 7.28, 2.71], "O57": [8.68, 1.5, 1.73], "O58": [0.61, 9.69, 0.48], "O59": [6.27, 5.01, 5.71], "O60": [-0.04, 10.64, 3.52], "O62": [2.31, 8.92, 4.43], "O64": [4.89, 1.48, 3.01], "O66": [9.67, 7.73, 6.37], "O67": [11.91, 2.5, 1.66], "O68": [6.67, 0.2, 0.77], "O70": [6.88, 4.66, 9.38], "O72": [2.11, 6.04, 8.52], "O75": [7.56, 9.99, 9.5], "Ta76": [7.76, 8.8, 11.05], "Ta77": [8.15, 4.52, 2.23], "Ta79": [5.6, 6.03, 4.22], "Ta80": [9.92, 10.1, 2.42], "Ta82": [6.64, 10.36, 7.9], "Ta83": [0.62, 2.12, 9.13], "Ta85": [3.89, 2.95, 2.72], "Ta86": [1.38, 10.53, 4.84], "Ta90": [0.57, 1.41, 2.82], "Ta93": [0.95, 5.0, 5.4], "Ta95": [0.17, 5.61, 8.87], "Ta98": [10.36, 9.5, 6.82], "Ta99": [3.78, 1.93, 10.1], "Ta100": [5.11, 10.58, 1.38], "Ta101": [10.93, 8.4, 10.27], "Ta102": [11.1, 6.79, 2.73], "Pd105": [9.94, 1.0, 0.24]}}, {"charge": "−4", "unpaired_electrons": 1, "carriers": "on or beside the defect", "lowest_of_the_charges_tried_at_fermi_levels": "above 3.82 eV", "formation_energy_in_r2scan_ev": 17.38, "correction_included_in_hse06_ev": 1.05, "bonds_of_the_added_Pd": "O at 2.10, O at 2.16, O at 2.17, O at 2.25 Å", "atoms_with_most_spin": [{"atom": "Pd105", "spin": 0.74}], "unpaired_electrons_tried_in_either_method": [1, 3], "starts": {"HSE06": 2, "r²SCAN": 12}, "largest_force_ev_per_angstrom": 0.019, "relaxed_positions_of_atoms_that_moved_over_0.15_angstrom": {"O3": [10.69, 1.36, 3.81], "O5": [8.91, 11.0, 3.52], "O15": [10.0, 8.42, 3.89], "O16": [6.99, 3.31, 1.26], "O19": [8.24, 8.9, 1.98], "O21": [2.3, 10.46, 9.41], "O22": [5.41, 10.65, 3.13], "O24": [2.21, 10.88, 6.57], "O26": [4.11, 1.65, 5.53], "O29": [8.56, 3.19, 3.5], "O30": [6.0, 9.18, 0.56], "O32": [11.23, 0.66, 9.54], "O34": [6.97, 7.33, 4.82], "O35": [10.77, 11.54, 1.79], "O36": [6.96, 0.86, 4.4], "O37": [3.33, 9.84, 1.3], "O41": [7.77, 3.38, 7.17], "O42": [1.84, 0.34, 1.82], "O43": [0.11, 3.31, 5.36], "O46": [8.49, 2.04, 9.54], "O47": [9.66, 9.78, 0.29], "O48": [9.15, 7.68, 9.92], "O49": [10.8, 7.97, 1.48], "O51": [7.68, 0.4, 7.53], "O52": [9.7, 5.69, 2.61], "O53": [7.1, 6.95, 10.8], "O54": [10.93, 9.24, 8.57], "O56": [1.06, 7.35, 3.02], "O57": [8.55, 1.33, 1.79], "O58": [0.61, 9.9, 0.33], "O60": [0.13, 10.16, 3.42], "O62": [2.52, 8.89, 4.56], "O64": [4.86, 1.51, 2.95], "O65": [0.92, 0.62, 4.83], "O67": [11.85, 2.49, 1.51], "O68": [6.71, 0.12, 0.59], "O75": [7.56, 9.85, 9.37], "Ta76": [7.71, 8.76, 11.01], "Ta78": [7.42, 1.82, 0.21], "Ta80": [10.0, 9.87, 2.39], "Ta81": [8.76, 1.93, 7.56], "Ta82": [6.66, 10.35, 7.82], "Ta83": [0.62, 2.11, 9.07], "Ta86": [1.43, 10.44, 4.78], "Ta90": [0.51, 1.44, 2.73], "Ta96": [8.67, 1.15, 3.71], "Ta100": [5.12, 10.61, 1.32], "Ta102": [10.93, 6.99, 3.19], "Pd105": [9.94, 0.91, 0.19]}}]}